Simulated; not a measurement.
{"material": "amorphous SiO₂/largely crystalline HfO₂ with an oxide layer of 75% Al and 25% La", "family": "dipole layers between amorphous silica and largely crystalline hafnia", "design": {"dopant": "Al", "codopant": "La", "share": 25}, "added_cations_1e14_per_cm2": {"Al": 5.44, "La": 1.81}, "method": "Learned potentials made this structure. NEP89 quenched the two films, and PET-MAD relaxed them, and then, with every mass set to 25 u, melted the middle of the stack at 5000 K, held it at 3200 K for 4.5 ps, cooled it to 1400 K in 9 ps and then to 100 K, and relaxed it. r²SCAN at 500 eV (PAW, Γ point, dipole correction) then relaxed it for up to 12 steps, towards 0.12 eV/Å. Atoms tagged 0 stayed where the potentials put them, and those tagged 2 moved as one body. The undoped stacks' and crystalline oxides' values were calculated beforehand in the DFT code, with the same PAW files. A threshold shift is the vacuum step of a blank, which is the same stack with a layer of HfO₂, less this stack's.", "check_against_measurements": "This method missed its check: for six elements, differences between mean shifts were 0.32 V off, where 0.25 was allowed and predicting no change gives 0.44. That supports a large change's direction, and not its size. The other quantities are unchecked. Measured with Al alone, in other stacks: +40 mV for each 10¹⁴/cm² (Suarez-Segovia et al., IEEE Electron Device Letters), and +0.12 V for 0.56 nm of its oxide (Zheng et al., IEEE Transactions on Electron Devices, 2022).", "limits": "There is no silicon channel, gate metal or fixed charge, and the layer was put at the interface by hand. The potentials have no explicit long-range electrostatics. PET-MAD's energies favour large dipoles more than r²SCAN's do, so it probably exaggerates differences between layers. The slab's free faces can set its gap. The melt's height is fixed by an assumed volume for each oxide, which the added thickness mostly repeats.", "note": "This is one small glass. Its step scatters from glass to glass by 0.6 to 1.2 V, depending on the layer, so only the mean of many is a prediction. A state's shares are as the DFT code divides it among the atoms, and another division would give other shares.", "zero_of_the_shifts": "The blank only adds HfO₂ to HfO₂, which should shift nothing, yet its vacuum step lies 0.26 ± 0.05 V from that of the stack with no layer, for an unknown cause. So the zero of these shifts is unsure by about that much, and those from the blank were mostly more negative than the measured ones. This layer's mean shift is negative from the blank and positive from the stack with no layer, so the calculation doesn't show which way it moves a threshold.", "threshold_shift_of_all_cells_V": {"mean": -0.22, "standard_error": 0.081, "cells": 126, "mean_from_the_stack_with_no_layer": 0.052}, "r2SCAN": {"vacuum_step_hafnia_less_silica_eV": -0.682, "slab_gap_eV": 4.017, "highest_filled_state_shares": {"O": 0.94, "Si": 0.0, "Hf": 0.06, "Al": 0.0, "La": 0.0}, "lowest_empty_state_shares": {"O": 0.39, "Si": 0.0, "Hf": 0.61, "Al": 0.0, "La": 0.0}, "threshold_shift_V": -0.688, "largest_force_left_eV_per_angstrom": 0.079, "dopants": {"Al": {"effective_coordination_number": 4.24, "oxygen_bond_angstrom": 1.795, "share_of_its_oxygens_on_Si": 0.42, "share_of_its_oxygens_on_Hf": 0.53}, "La": {"effective_coordination_number": 4.7, "oxygen_bond_angstrom": 2.409, "share_of_its_oxygens_on_Si": 0.6, "share_of_its_oxygens_on_Hf": 0.3}}, "Si_O_Si_bridges": 40, "oxygens_on_one_Si": 15, "O_O_bonds": 0}, "structure_from_the_learned_potentials": {"cell_angstrom": [10.5, 10.5, 29.0], "elements": "O O Si O O O O Si Si O O Si O O O Si O O Si Si Si O O Si O O O Si O O Si Si O O O O O Si Si O O O Si Si O O Si O O Si O O O O O O O O O Si O Si Si O O O O Si Si O O Si Hf O O O Hf Hf O O O Hf O Hf O Hf Hf O O Hf Hf O O O O Hf O O O O Hf Hf O Hf Hf O O O O O O O O O Hf Hf Hf Hf O O O O O Hf O O Hf O O O O Hf O O O Hf Hf O O O Hf O O O Al Al Al O O O La O O O O Al O O O Al O La Al O", "tags": "10001011101011000110110111110011001110110101000100010101111001010000100011221212111121222222212221121212211211221112122212211111111212221122122111111111111111111111", "positions_angstrom": [[9.52, 1.938, 11.091], [0.514, 7.755, 8.158], [7.578, 5.099, 6.196], [5.448, 2.96, 7.551], [0.037, 9.961, 10.961], [6.96, 9.418, 5.979], [9.471, 7.89, 12.456], [9.557, 2.452, 12.626], [2.636, 0.573, 9.606], [1.35, 4.02, 5.612], [2.39, 0.472, 14.47], [0.034, 3.964, 6.597], [1.234, 1.358, 9.727], [4.383, 9.593, 13.245], [3.249, 5.728, 5.842], [6.077, 6.374, 8.45], [7.47, 6.648, 5.623], [9.802, 6.158, 9.841], [10.263, 0.845, 10.19], [3.808, 7.034, 6.607], [4.515, 1.999, 11.049], [4.544, 2.55, 12.518], [5.039, 7.69, 5.778], [10.281, 2.419, 16.518], [1.799, 5.506, 12.351], [5.301, 7.331, 14.369], [5.954, 1.305, 10.657], [5.405, 6.618, 11.495], [6.71, 7.757, 7.883], [0.316, 5.029, 7.788], [6.884, 0.269, 9.899], [3.866, 10.379, 14.573], [4.504, 6.445, 7.98], [2.979, 3.756, 7.683], [9.689, 4.065, 12.618], [7.825, 9.801, 10.588], [8.278, 1.931, 13.413], [4.164, 3.02, 8.508], [0.226, 8.884, 12.131], [0.474, 1.87, 13.335], [4.05, 3.232, 5.36], [1.908, 6.196, 9.722], [5.555, 2.891, 5.944], [0.778, 0.575, 14.327], [9.461, 0.794, 8.791], [3.743, 1.508, 8.916], [9.966, 0.881, 7.261], [6.807, 9.432, 14.443], [0.534, 10.145, 6.948], [2.902, 4.169, 6.092], [2.411, 9.718, 8.688], [6.208, 6.272, 10.073], [6.595, 4.036, 5.432], [5.892, 5.463, 12.503], [0.008, 2.388, 6.984], [0.09, 0.959, 15.752], [6.122, 8.011, 12.044], [3.849, 6.856, 11.276], [1.536, 8.036, 11.718], [0.559, 6.25, 8.799], [9.084, 4.483, 6.031], [5.707, 8.66, 13.487], [1.488, 8.949, 7.602], [4.432, 3.405, 10.08], [8.576, 0.774, 6.451], [6.12, 1.372, 5.769], [6.996, 5.216, 7.732], [7.029, 0.372, 6.705], [2.236, 6.599, 11.281], [2.605, 8.134, 6.716], [6.599, 0.377, 8.33], [6.583, 7.89, 6.259], [4.589, 10.416, 19.335], [0.1, 4.749, 18.832], [6.563, 5.464, 23.632], [1.644, 0.216, 21.826], [4.918, 3.59, 19.515], [2.755, 8.963, 22.108], [2.226, 5.662, 16.06], [9.421, 3.714, 21.628], [5.615, 1.638, 19.541], [1.783, 3.645, 18.881], [7.264, 1.533, 16.046], [9.019, 3.86, 19.444], [4.121, 1.966, 23.597], [2.078, 9.119, 17.82], [0.168, 0.212, 23.213], [4.174, 0.217, 21.632], [9.369, 1.966, 23.588], [2.758, 1.966, 22.117], [8.005, 5.463, 22.104], [9.368, 5.468, 23.584], [6.564, 8.959, 23.633], [3.119, 2.403, 19.921], [1.312, 1.964, 23.64], [5.419, 0.21, 23.217], [4.171, 3.713, 21.633], [0.485, 2.362, 19.798], [1.861, 8.649, 15.939], [6.89, 3.711, 21.825], [3.752, 7.018, 19.607], [5.418, 7.211, 23.211], [3.223, 0.183, 17.986], [5.419, 3.712, 23.218], [8.007, 1.963, 22.11], [8.064, 5.534, 20.01], [2.686, 5.358, 19.956], [1.641, 3.714, 21.827], [5.332, 5.719, 19.556], [2.848, 8.869, 19.91], [9.418, 7.212, 21.621], [6.891, 0.212, 21.823], [9.301, 2.345, 17.824], [5.178, 5.621, 15.993], [7.219, 1.561, 18.16], [0.166, 3.714, 23.216], [9.0, 7.786, 14.498], [2.755, 5.465, 22.111], [1.31, 5.466, 23.634], [9.422, 0.217, 21.626], [6.895, 3.562, 18.534], [4.169, 7.211, 21.626], [6.564, 1.96, 23.637], [5.22, 7.592, 16.446], [8.26, 1.947, 20.066], [3.753, 3.943, 17.889], [9.933, 0.776, 19.682], [8.544, 0.031, 18.376], [3.631, 7.536, 17.662], [0.234, 9.7, 13.598], [4.528, 9.463, 15.772], [0.166, 7.213, 23.208], [8.264, 8.49, 19.839], [1.638, 7.214, 21.816], [4.121, 8.962, 23.583], [8.005, 8.962, 22.103], [6.873, 7.112, 19.455], [0.474, 7.492, 17.77], [6.889, 7.213, 21.815], [1.313, 8.96, 23.633], [9.312, 8.665, 18.05], [9.37, 8.964, 23.578], [4.119, 5.466, 23.588], [1.21, 3.02, 16.961], [4.852, 2.821, 14.161], [6.126, 5.574, 14.314], [3.678, 4.697, 16.288], [3.528, 3.689, 14.867], [4.908, 1.152, 14.854], [7.76, 6.314, 14.26], [1.193, 4.444, 14.197], [0.02, 6.616, 14.902], [9.448, 3.344, 15.455], [6.923, 7.464, 17.487], [3.379, 0.734, 11.066], [1.164, 7.047, 16.176], [0.414, 9.855, 18.686], [8.966, 8.8, 16.145], [6.382, 3.73, 14.529], [7.841, 2.741, 14.887], [5.944, 0.007, 17.601], [8.571, 5.832, 11.577], [6.152, 0.138, 15.793], [5.386, 8.515, 19.599]]}, "structure_after_r2SCAN": {"cell_angstrom": [10.5, 10.5, 29.0], "elements": "O O Si O O O O Si Si O O Si O O O Si O O Si Si Si O O Si O O O Si O O Si Si O O O O O Si Si O O O Si Si O O Si O O Si O O O O O O O O O Si O Si Si O O O O Si Si O O Si Hf O O O Hf Hf O O O Hf O Hf O Hf Hf O O Hf Hf O O O O Hf O O O O Hf Hf O Hf Hf O O O O O O O O O Hf Hf Hf Hf O O O O O Hf O O Hf O O O O Hf O O O Hf Hf O O O Hf O O O Al Al Al O O O La O O O O Al O O O Al O La Al O", "tags": "10001011101011000110110111110011001110110101000100010101111001010000100011221212111121222222212221121212211211221112122212211111111212221122122111111111111111111111", "positions_angstrom": [[9.529, 1.892, 11.08], [0.514, 7.755, 8.158], [7.578, 5.099, 6.196], [5.448, 2.96, 7.551], [0.06, 9.91, 10.917], [6.96, 9.418, 5.979], [9.517, 7.838, 12.411], [9.603, 2.398, 12.615], [2.645, 0.566, 9.611], [1.35, 4.02, 5.612], [2.467, 0.433, 14.41], [0.034, 3.964, 6.597], [1.241, 1.345, 9.725], [4.448, 9.537, 13.201], [3.249, 5.728, 5.842], [6.077, 6.374, 8.45], [7.47, 6.648, 5.623], [9.811, 6.142, 9.834], [10.276, 0.809, 10.181], [3.808, 7.034, 6.607], [4.536, 1.987, 11.035], [4.582, 2.531, 12.502], [5.039, 7.69, 5.778], [10.376, 2.341, 16.461], [1.863, 5.45, 12.302], [5.355, 7.27, 14.336], [5.975, 1.296, 10.648], [5.432, 6.568, 11.484], [6.71, 7.757, 7.883], [0.316, 5.029, 7.788], [6.893, 0.248, 9.896], [3.935, 10.319, 14.533], [4.504, 6.445, 7.98], [2.979, 3.756, 7.683], [9.734, 4.009, 12.602], [7.837, 9.779, 10.576], [8.33, 1.862, 13.398], [4.164, 3.02, 8.508], [0.268, 8.831, 12.086], [0.532, 1.803, 13.281], [4.05, 3.232, 5.36], [1.926, 6.178, 9.685], [5.555, 2.891, 5.944], [0.855, 0.515, 14.274], [9.461, 0.794, 8.791], [3.743, 1.508, 8.916], [9.966, 0.881, 7.261], [6.884, 9.348, 14.407], [0.534, 10.145, 6.948], [2.902, 4.169, 6.092], [2.411, 9.718, 8.688], [6.224, 6.229, 10.057], [6.595, 4.036, 5.432], [5.923, 5.404, 12.48], [0.008, 2.388, 6.984], [0.162, 0.881, 15.696], [6.17, 7.95, 12.013], [3.886, 6.82, 11.241], [1.578, 7.993, 11.672], [0.559, 6.25, 8.799], [9.084, 4.483, 6.031], [5.764, 8.597, 13.456], [1.488, 8.949, 7.602], [4.447, 3.399, 10.074], [8.576, 0.774, 6.451], [6.12, 1.372, 5.769], [6.996, 5.216, 7.732], [7.029, 0.372, 6.705], [2.275, 6.557, 11.245], [2.605, 8.134, 6.716], [6.599, 0.377, 8.33], [6.583, 7.89, 6.259], [4.714, 10.292, 19.288], [0.25, 4.638, 18.8], [6.722, 5.333, 23.574], [1.803, 0.085, 21.768], [5.052, 3.483, 19.454], [2.914, 8.832, 22.05], [2.32, 5.596, 16.009], [9.58, 3.584, 21.57], [5.736, 1.514, 19.493], [1.921, 3.526, 18.808], [7.332, 1.458, 16.009], [9.171, 3.739, 19.392], [4.28, 1.835, 23.538], [2.2, 9.006, 17.778], [0.328, 0.082, 23.155], [4.333, 0.086, 21.574], [9.529, 1.835, 23.529], [2.917, 1.835, 22.059], [8.164, 5.332, 22.046], [9.527, 5.338, 23.525], [6.724, 8.828, 23.574], [3.263, 2.291, 19.852], [1.471, 1.833, 23.582], [5.579, 0.079, 23.159], [4.331, 3.582, 21.575], [0.623, 2.232, 19.716], [1.983, 8.571, 15.879], [7.05, 3.58, 21.767], [3.896, 6.887, 19.544], [5.578, 7.08, 23.152], [3.355, 0.058, 17.94], [5.578, 3.581, 23.16], [8.166, 1.832, 22.052], [8.208, 5.408, 19.953], [2.837, 5.223, 19.894], [1.801, 3.583, 21.769], [5.477, 5.602, 19.519], [2.986, 8.738, 19.853], [9.578, 7.082, 21.563], [7.05, 0.081, 21.765], [9.407, 2.258, 17.765], [5.292, 5.574, 15.969], [7.334, 1.44, 18.122], [0.326, 3.583, 23.158], [9.079, 7.717, 14.45], [2.914, 5.335, 22.052], [1.47, 5.335, 23.576], [9.582, 0.087, 21.567], [7.005, 3.441, 18.484], [4.328, 7.08, 21.568], [6.723, 1.829, 23.578], [5.372, 7.55, 16.414], [8.399, 1.821, 20.006], [3.879, 3.857, 17.821], [10.067, 0.649, 19.628], [8.681, -0.067, 18.304], [3.776, 7.424, 17.601], [0.312, 9.643, 13.548], [4.611, 9.401, 15.722], [0.325, 7.082, 23.15], [8.405, 8.385, 19.793], [1.797, 7.083, 21.758], [4.28, 8.831, 23.525], [8.164, 8.832, 22.044], [7.023, 6.993, 19.412], [0.572, 7.39, 17.688], [7.048, 7.082, 21.757], [1.472, 8.83, 23.574], [9.41, 8.561, 17.974], [9.53, 8.833, 23.52], [4.279, 5.335, 23.53], [1.312, 2.943, 16.867], [4.931, 2.76, 14.139], [6.19, 5.51, 14.288], [3.783, 4.654, 16.25], [3.624, 3.644, 14.837], [4.99, 1.084, 14.806], [7.818, 6.26, 14.211], [1.286, 4.378, 14.165], [0.106, 6.551, 14.838], [9.531, 3.272, 15.409], [7.1, 7.35, 17.445], [3.4, 0.72, 11.059], [1.261, 6.982, 16.101], [0.529, 9.738, 18.616], [9.087, 8.747, 16.069], [6.461, 3.668, 14.496], [7.913, 2.677, 14.872], [6.072, -0.14, 17.55], [8.579, 5.755, 11.564], [6.232, 0.059, 15.75], [5.522, 8.387, 19.541]]}, "run_times": ["melt and quench of 2 cells with the learned potential PET-MAD, 64 runs (164 atoms): 3,128 to 5,920 s each on 4 vCPUs (AMD EPYC).", "r²SCAN relaxation, 128 runs (164 atoms): 128 to 1,549 s each on 16 vCPUs (AMD EPYC, Intel Xeon).", "HSE06 single point, 4 runs (164 atoms): 584 to 747 s each on 16 vCPUs (Intel Xeon)."]}